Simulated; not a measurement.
{"formula": "LaOs4As12", "space_group": "Im-3", "property": "Mössbauer parameters", "of": {"nucleus": "189Os"}, "method": {"name": "r²SCAN", "program": "dft", "known_error": "These runs use's own PAW data, which differ from the ground state's."}, "notes": ["The parameters are for atoms at rest. Velocities are for the γ ray of 36.2 keV. The coupling is eQVzz, for the ground level's tabulated quadrupole moment Q of +860 mb (Stone, IAEA, INDC(NDS)-0833, 2021).", "The isomer shift is against a source of ¹⁸⁹Ir, from the density at the nucleus by a straight line that is fitted to the measured shifts of 5 sites. So few sites, none of them in an alloy, make the known error itself unsure, and three of them are complex ions, which we calculated in salts of our own choice. We haven't compared this nucleus's calculated couplings with measured ones.", "Spin–orbit coupling is left out, which can move the gradients at and beside Os. In our tests it moved some heavy elements' by next to nothing, and Bi's in Bi₂Se₃ by over half."], "structure": {"cell": {"a": 8.576}, "sites": [["La", "2a", 0, 0, 0], ["Os", "8c", 0.25, 0.25, 0.25], ["As", "24g", 0, 0.1493, 0.3489]], "relaxed_in": "r²SCAN", "starting_structure": "a calculated one from the Materials Project"}, "values": {"sites": {"Os": {"isomer_shift_mm_per_s": 0.45, "quadrupole_coupling_mm_per_s": 9.57, "Vzz_1e21_V_per_m2": 13.4, "asymmetry": 0, "Vzz_axis": "along ⟨111⟩"}}}, "ground_state": {"method": "r²SCAN", "program": "dft", "energy_above_hull_meV_per_atom": 0, "magnetic_order": "none"}, "notes_on_the_results": {"notes": ["By Löwdin's projections in the DFT code, Os's d orbitals hold 7.19 electrons, and dxy + dx²−y² − (dxz + dyz)/2 − dz² is +0.04, with z along the axis of Vzz. These counts move charge from anions to cations, so they compare only between sites with like neighbours, and to about 0.03 electron. A positive imbalance makes Vzz more positive, but uneven p orbitals, which aren't counted, often outweigh it.", "The remaining notes are on the crystal's structure and ground state.", "The ground state's Fermi level lies about 0.9 eV below a gap of about 0.5 eV, with 1 hole between them for every 17 atoms."]}, "run_times": {"this_property": ["r²SCAN single point with electric field gradients (17 atoms, 9×9×9 k-mesh): 73 s on 4 vCPUs (Intel Xeon).", "r²SCAN single point with electric field gradients on a coarser k-mesh as a check (17 atoms, 256 k-points): 58 s on 4 vCPUs (Intel Xeon).", "r²SCAN single point (17 atoms, 256 k-points): 25 s on 4 vCPUs (AMD EPYC).", "Together these used 10 vCPU-minutes."]}}